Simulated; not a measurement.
{"formula": "Sr6MgZn2", "space_group": "Immm", "property": "magnetic moments under pressure", "method": {"name": "r²SCAN, from cells of slightly less and more volume with the shape and atoms relaxed, at 0 K", "program": "dft", "known_error": "In our tests of r²SCAN on three strongly magnetic metals, the net moment's fall with pressure was within 12% of the measured one in two of them, but three times too small in YFe₂, and in 29 crystals whose d ln m/d ln V was 1 or more, another meta-GGA found no magnetic order in half, and typically differed by a factor of two in the rest."}, "notes": ["The remaining notes are on the crystal's structure and ground state.", "r²SCAN can give a metal moments that are too large, or that the real one lacks, and can choose the wrong order."], "caution": "Some of these results are doubtful; see the notes after them.", "values": {"log_moment_slope_with_log_volume": null, "hydrostatic_bulk_modulus_GPa": 18.1}, "structure": {"cell": {"a": 10.828, "b": 11.301, "c": 11.927}, "sites": [["Sr", "8l", 0, 0.1904, 0.2441], ["Sr", "8m", 0.3167, 0, 0.3328], ["Sr", "8n", 0.2831, 0.1798, 0], ["Mg", "2a", 0, 0, 0], ["Mg", "2c", 0.5, 0.5, 0], ["Zn", "4g", 0, 0.322, 0], ["Zn", "4j", 0.5, 0, 0.1084]], "relaxed_in": "r²SCAN", "starting_structure": "a calculated one from the Alexandria database"}, "ground_state": {"method": "r²SCAN", "program": "dft", "energy_above_hull_meV_per_atom": 19, "magnetic_order": "ferromagnetic", "kind_of_order_is_decided_in_this_method": false}, "notes_on_the_results": {"notes": ["With 2% less and more volume (steps of 0.02 in ln V), and the shape and atoms relaxed, in the same magnetic order, the pressure changes by +0.37 and −0.35 GPa, which is a bulk modulus of 18.1 GPa. Each 1% of volume changes a by 0.28%, b by 0.41% and c by 0.31%.", "The integral of the spin density's size, which is 0.30 μB per atom, changes by +1.39% when squeezed and by −1.35% when stretched, but some spins turn over, so no slope is given.", "Its elastic constants didn't settle whether the structure is mechanically stable, and these results are for it with its symmetry kept.", "The remaining notes are on the crystal's structure and ground state.", "The magnetic order is undecided, since the lowest states are too close to rank with confidence."]}, "run_times": {"this_property": ["r²SCAN relaxation in a fixed cell, 8 runs (18 atoms, 5×5×5 k-mesh, spin-polarised): from 57 s (1 step) to 1.9 min (4 steps) on 16 vCPUs (AMD EPYC), summing to 11 min."]}}